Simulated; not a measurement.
{"formula": "C16H14O2", "space_group": "P2_12_12", "property": "effective masses", "method": {"name": "r²SCAN+rVV10 without spin–orbit coupling or phonons, as the bare bands' conductivity masses, averaged over each edge's carriers at 300 K", "program": "The DFT code and BoltzTraP2 26.3.1"}, "notes": ["A carrier's mass is the harmonic mean over directions.", "The distance to the next band is the least at one k-point, among the states within 0.1 eV of the edge.", "A density-of-states mass gives the effective density of states at 300 K, and can lie under the conductivity mass where a band isn't parabolic.", "Coordinates of k are in the reciprocal axes of the conventional cell.", "The remaining notes are on the crystal's structure and ground state.", "In a crystal of molecules, the gap in r²SCAN+rVV10 was typically 35 to 45% narrower than by G₀W₀ in our tests."], "caution": "Some of these results are doubtful; see the notes after them.", "structure": {"cell": {"a": 8.026, "b": 14.046, "c": 5.145}, "sites": [["C", "4c", 0.0074, 0.0536, 0.0556], ["C", "4c", 0.0249, 0.2591, 0.9446], ["C", "4c", 0.0301, 0.3565, 0.896], ["C", "4c", 0.1082, 0.091, 0.8299], ["C", "4c", 0.1093, 0.1955, 0.7823], ["C", "4c", 0.1186, 0.3907, 0.6831], ["C", "4c", 0.1987, 0.2309, 0.5695], ["C", "4c", 0.2025, 0.3277, 0.5199], ["H", "4c", 0.0335, 0.5949, 1.0265], ["H", "4c", 0.0442, 0.7666, 0.1113], ["H", "4c", 0.0667, 0.0774, 0.2365], ["H", "4c", 0.1156, 0.9133, 0.0533], ["H", "4c", 0.126, 0.4663, 0.6428], ["H", "4c", 0.2288, 0.8557, 0.6441], ["H", "4c", 0.234, 0.6813, 0.5533], ["O", "4c", 0.1884, 0.0371, 0.6912]], "relaxed_in": "r²SCAN+rVV10", "starting_structure": "a measured one from the Crystallography Open Database"}, "values": {"electron_mass_mₑ": 3.9, "electron_masses_by_direction_mₑ": {"along c": 3.4, "along a": 3.5, "along b": 5.1}, "electron_density_of_states_mass_mₑ": 3.5, "effective_density_of_conduction_states_at_300_K_per_cm3": 1.6e+20, "conduction_bottom_at": "zone-boundary point k = (0, 0, 0.5)", "distance_to_the_next_conduction_band_eV": 0.0, "hole_mass_mₑ": 6.9, "hole_masses_by_direction_mₑ": {"along b": 4.5, "along c": 6.8, "along a": 15}, "hole_density_of_states_mass_mₑ": 5.3, "effective_density_of_valence_states_at_300_K_per_cm3": 3.1e+20, "valence_top_at": "Γ", "distance_to_the_next_valence_band_eV": 0.0}, "ground_state": {"method": "r²SCAN+rVV10", "program": "dft", "energy_above_hull_meV_per_atom": 174, "magnetic_order": "none"}, "notes_on_the_results": {"notes": ["HSE06 puts the valence top at zone-boundary point k = (0, 0, 0.5), so the holes' masses may differ from these.", "The remaining notes are on the crystal's structure and ground state.", "Its volume ends 8% smaller than in the measured structure from which it began. The calculation leaves out thermal and zero-point expansion."], "on_the_method": {"known_error": "We have no test on crystals of molecules or on bands as narrow as its electrons' and holes', whose masses depend strongly on the functional, and whose real carriers often hop as small polarons."}}, "run_times": {"this_property": ["r²SCAN+rVV10 single point with band energies, 5 runs (64 atoms, 24 k-points): from 54 s (bands at 158 k-points) to 3.5 min (bands at 320 k-points) on 16 vCPUs (Intel Xeon), summing to 8.9 min.", "BoltzTraP2, band interpolation and Boltzmann transport (64 atoms, 12 bands, 261 irreducible k-points): 4 s on 4 vCPUs (Intel Xeon).", "Together these used 2.4 vCPU-hours."]}}